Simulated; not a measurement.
{"formula": "Sr3TeS2", "space_group": "Immm", "property": "point defect", "of": {"defect": "Te vacancy"}, "method": {"name": "HSE06 supercell at one k-point, with the atoms held where r²SCAN+rVV10 left them after a search in PBEsol, and corrected for its size", "program": "VASP 6.6.1, with our DFT code for the band gap and the permittivities, and pydefect 0.10.1 for the correction", "known_error": "Seven anion vacancies' levels were 0.5 eV from measured ones on average."}, "notes": ["Charges from +2 to 0 were calculated, in a supercell of 48 atoms whose images lie 10.8 Å apart. There, at one mean-value k-point, away from Γ, VASP relaxed six defect structures with PBEsol, and then, with r²SCAN+rVV10, the best at each charge that the defect held. A relaxation stops, often at its first step in the second functional, once it is predicted to gain under 4 meV more in the first or 8 meV in the second, and that gain is counted. One that runs out of steps may have up to 50 meV left. The size correction (after Kumagai and Oba) uses a static permittivity of 10.6 to 14.2 by axis.", "The remaining notes are on the crystal's structure and ground state.", "The gap in r²SCAN+rVV10 is typically 20 to 30% too narrow, by our tests.", "With spin–orbit coupling a gap in r²SCAN+rVV10 is usually too narrow, so it needn't be nearer the real one than the gap without."], "caution": "Some of these results are doubtful; see the notes after them.", "values": {"host_band_gap_eV": 2.65, "stable_charges": [2, 1, 0], "further_charges_may_be_stable": true, "transition_levels": [{"charges": "+2/+1", "above_valence_band_eV": 1.12, "below_conduction_band_eV": 1.52}, {"charges": "+1/0", "above_valence_band_eV": 2.17, "below_conduction_band_eV": 0.47}]}, "structure": {"cell": {"a": 4.384, "b": 6.296, "c": 13.246}, "sites": [["Sr", "2a", 0, 0, 0], ["Sr", "4i", 0, 0, 0.3176], ["Te", "2d", 0.5, 0, 0.5], ["S", "4j", 0.5, 0, 0.165]], "relaxed_in": "r²SCAN+rVV10", "starting_structure": "a calculated one from the Alexandria database"}, "ground_state": {"method": "r²SCAN+rVV10", "program": "our DFT code", "energy_above_hull_meV_per_atom": 55, "magnetic_order": "none"}, "notes_on_the_results": {"notes": ["VASP then ran HSE06 on three of the defect's structures and on the perfect cell, with the atoms held. Those are the states that were stable in r²SCAN or might become so, and the hybrid hasn't tested any other charge. The valence-band top is the perfect cell's highest level, moved by r²SCAN's step from its k-point to the true top, and the gap of 2.6 eV is HSE06's by our DFT code. These values leave out spin–orbit coupling, which narrows the ground state's gap by 0.10 eV.", "As the Fermi level rises through the gap, the defect's charge goes from +2 to +1, then 0. (+2/+1) lies 1.12 eV above the valence-band top and 1.52 eV below the conduction-band bottom. (+1/0) lies 2.17 eV above the valence-band top and 0.47 eV below the conduction-band bottom. No negative state was found to be stable in the gap.", "Counting from the valence-band top, the study from r²SCAN+rVV10's energies, in the same gap, has (+2/+1) at 0.99 eV; (+1/0) at 2.17 eV.", "At a charge of +2, its 6 nearest Sr (at first 3.15 to 3.26 Å away) move about 0.1 Å outwards. At a charge of +1, with one unpaired electron and 62% of the atoms' spin on six Sr, its 6 nearest Sr (at first 3.15 to 3.26 Å away) move by under 0.05 Å on average. At a charge of 0, its 6 nearest Sr (at first 3.15 to 3.26 Å away) move about 0.1 Å inwards.", "No run was made at a negative charge, since the search stops where PBEsol shows no level of the defect's own for more electrons, so such a state isn't ruled out.", "HSE06 often makes so wide a gap too narrow, by a few tenths of an eV or, in the widest, by over 2 eV, so levels may lie further from one edge or both than is given, and one just inside the true gap may be missed."]}, "run_times": {"this_property": ["Our DFT code, r²SCAN single point, 2 runs (6 atoms): 6 s (48 k-points) and 10 s (192 k-points) on 4 vCPUs (AMD EPYC).", "Our DFT code, r²SCAN single point with band energies, 3 runs (6 atoms): from 8 s (48 k-points, bands at 24 k-points) to 13 s (48 k-points, bands at 78 k-points) on 4 vCPUs, summing to 31 s.", "Our DFT code, HSE06 single point with band energies (6 atoms, 48 k-points, bands at 2 k-points): 45 s on 16 vCPUs (Intel Xeon).", "Our DFT code, r²SCAN DFPT Γ-point phonons, permittivity and Born charges with their ground state (6 atoms, 72 k-points, further k-points of its own for the field's response): 37 s on 16 vCPUs (Intel Xeon).", "pydefect, finite-size charge corrections, 8 runs: 1 to 3 s each on 4 vCPUs, summing to 14 s.", "Its runs, timed or not, include those on the perfect crystal, and the semilocal search for the defect's structures."]}}